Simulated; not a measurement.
{"formula": "Pd3Cd2In", "space_group": "Cmmm", "property": "Bader charges", "method": {"name": "r²SCAN, with Bader's analysis of the density", "program": "our DFT code", "known_error": "In our tests on over 100 crystals, our DFT code's and VASP's mean charges of an element differed by 0.01 e in the median, and by about 0.3 e at most, in perchlorates, where our DFT code's match a calculation with all the electrons."}, "notes": ["A Bader charge is not an oxidation state: in a salt it's usually smaller, and in an alloy it also counts how the atoms share the space.", "Our own script averages the atoms' charges, and gives any maximum of the density on a bond between two like atoms of a non-metal or metalloid to those atoms.", "Electrons between the atoms, as in an electride, count as an atom's unless the density has a maximum there."], "structure": {"cell": {"a": 4.58, "b": 13.74, "c": 3.263}, "sites": [["Pd", "2a", 0, 0, 0], ["Pd", "4i", 0, 0.3382, 0], ["Cd", "4j", 0, 0.1703, 0.5], ["In", "2c", 0.5, 0, 0.5]], "relaxed_in": "r²SCAN", "starting_structure": "a calculated one from the Alexandria database"}, "values": {"mean_charges_e": {"Pd": -0.49, "Cd": 0.41, "In": 0.65}, "mean_basin_volumes_Å3": {"Pd": 18.2, "Cd": 16.0, "In": 15.9}}, "ground_state": {"method": "r²SCAN", "program": "our DFT code", "energy_above_hull_meV_per_atom": 2, "magnetic_order": "none"}, "run_times": {"this_property": ["Our DFT code, r²SCAN single point with Bader charges (6 atoms, 864 k-points): 26 s on 4 vCPUs (Intel Xeon)."]}}